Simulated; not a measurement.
{"formula": "Y2Hf2O7", "space_group": "Fd-3m", "property": "elastic stiffness", "method": {"name": "r²SCAN, from the stresses under strains of about 1% with the atoms relaxed, at 0 K", "program": "dft", "known_error": "In our tests of r²SCAN on semiconductors and insulators without moments, the bulk modulus was typically 6% from the measured one (167 crystals), and the shear modulus 4%, mostly too high (57)."}, "notes": ["The constants are the independent ones, in Voigt's notation.", "The first three moduli are a polycrystal's, as Hill's means of Reuss's and Voigt's bounds, and they give the sound speeds and the Debye temperature. The hydrostatic bulk modulus is a single crystal's, in the limit of zero pressure. The minimum conductivity is Cahill's estimate of what vibrations alone would carry in the same solid fully disordered, at high temperature, and isn't the crystal's.", "An elastically stable crystal can still have unstable vibrations.", "The values leave out spin–orbit coupling.", "The remaining notes are on the crystal's structure and ground state.", "The gap in r²SCAN is typically 20 to 30% too narrow, by our tests."], "structure": {"origin_choice": 2, "cell": {"a": 10.457}, "sites": [["Y", "16c", 0, 0, 0], ["Hf", "16d", 0.5, 0.5, 0.5], ["O", "8a", 0.125, 0.125, 0.125], ["O", "48f", 0.4117, 0.125, 0.125]], "relaxed_in": "r²SCAN", "starting_structure": "a calculated one from the Materials Project"}, "values": {"bulk_modulus_GPa": 182, "shear_modulus_GPa": 103, "young_modulus_GPa": 260, "poisson_ratio": 0.26, "elastically_stable": true, "elastic_constants_GPa": {"C11": 331, "C12": 108, "C44": 97.8}, "density_g_per_cm3": 7.51, "hydrostatic_bulk_modulus_GPa": 182, "bulk_modulus_bounds_GPa": [182, 182], "shear_modulus_bounds_GPa": [103, 103], "universal_anisotropy_index": 0.02, "bulk_over_shear_modulus": 1.77, "young_moduli_along_x_y_z_GPa": [278, 278, 278], "linear_compressibilities_along_x_y_z_per_TPa": [1.83, 1.83, 1.83], "longitudinal_sound_speed_km_per_s": 6.52, "transverse_sound_speed_km_per_s": 3.7, "mean_sound_speed_km_per_s": 4.12, "debye_temperature_K": 521, "minimum_lattice_thermal_conductivity_W_per_m_K": 1.4}, "ground_state": {"method": "r²SCAN", "program": "dft", "energy_above_hull_meV_per_atom": 34, "magnetic_order": "none"}, "run_times": {"this_property": ["r²SCAN relaxation in a fixed cell for the elastic constants, 2 runs (22 atoms, 4×4×4 k-mesh, 3 steps): 21 to 41 s each on 4 vCPUs."]}}